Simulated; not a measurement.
{"formula": "MnCr2Se4", "space_group": "Fd-3m", "property": "magnetic ordering temperature, exchange couplings and magnons", "method": {"name": "r²SCAN fit to collinear orders' energies, with a classical Monte Carlo", "program": "The DFT code and UppASD 6.0.2", "known_error": "On insulators in our tests, it came within a quarter of the measured ordering temperature for 8 of 17, and was mostly too high."}, "notes": ["The couplings are from the energies of collinear orders, with the relaxed crystal held. 17 runs were made, in cells of up to 28 atoms. The k-meshes have 32 to 64 points.", "The magnons are from linear spin-wave theory without anisotropy.", "The Curie–Weiss temperature is much rougher than an ordering temperature, and can have the wrong sign where couplings compete.", "A coupling's neighbours are the number of such pairs that an atom of its first site has, on average.", "For Cr, Mn, Fe and Ni, r²SCAN's couplings are about 1.2 to 2.2 times too strong (judging by Alaei et al., arXiv:2504.15764). Classical spins order too low, which partly hides that in the temperature.", "The remaining notes are on the crystal's structure and ground state.", "r²SCAN can choose the wrong magnetic order, or give one to a crystal that really has none."], "caution": "Some of these results are doubtful; see the notes after them.", "values": {"curie_temperature_K": 194, "mean_field_temperature_K": 302, "curie_weiss_temperature_K": 221, "model_keeps_the_order": true, "magnon_bandwidth_meV": 84, "spin_wave_stiffness_meV_Å2": 53, "exchange_stiffness_pJ_per_m": 1.5, "mean_spins_with_what_they_induce_μB": {"Mn": 5.0, "Cr": 3.0}, "chief_couplings": [{"pair": "Cr–Cr", "distance_Å": 3.77, "neighbours": 6, "J_meV": 11.4}, {"pair": "Cr–Cr", "distance_Å": 6.53, "neighbours": 12, "J_meV": 0.32}, {"pair": "Cr–Cr", "distance_Å": 7.54, "neighbours": 6, "J_meV": -2.1}, {"pair": "Mn–Cr", "distance_Å": 4.42, "neighbours": 12, "J_meV": 6.5}, {"pair": "Mn–Cr", "distance_Å": 6.92, "neighbours": 12, "J_meV": -1.6}, {"pair": "Mn–Mn", "distance_Å": 4.62, "neighbours": 4, "J_meV": -3.9}]}, "structure": {"origin_choice": 2, "cell": {"a": 10.66}, "sites": [["Mn", "8a", 0.125, 0.125, 0.125], ["Cr", "16d", 0.5, 0.5, 0.5], ["Se", "32e", 0.2608, 0.2608, 0.2608]], "relaxed_in": "r²SCAN", "starting_structure": "a calculated one from the Alexandria database"}, "ground_state": {"method": "r²SCAN", "program": "dft", "energy_above_hull_meV_per_atom": 0, "magnetic_order": "ferromagnetic"}, "notes_on_the_results": {"notes": ["They are fitted to E = −Σ J e·e over pairs of unit vectors, so a positive J favours parallel spins. There are 9 couplings, out to 7.5 Å, which take in those of longer bonds. Of the couplings, 3 are too small to tell from none, and taken as none. The fit misses the energies by 0.81 meV per spin, where those energies span 52 meV per spin. With only 7 of the couplings it misses by 1.6, so the others may be standing in for something else, and the results are rough.", "All of one atom's couplings add up to: Mn +43.6, Cr +89.0 meV.", "In the model this order is stable against every small turn, so no spiral, canting or other order lies lower.", "With the same couplings, quantum spins that all had one S would have mean-field and Curie–Weiss temperatures (S + 1)/S times as large as these classical ones. But the model's moments differ in size, and if the real spins do too, no such factor holds.", "The remaining notes are on the crystal's structure and ground state.", "The gap depends on the magnetic order: on the k-points of the final runs in r²SCAN, an order with opposed spins at +12.5 meV per Mn or Cr atom has a gap about 0.5 eV wider than the given order's.", "Without a U, the gap in r²SCAN of a compound with moments on an open d shell can be several times too narrow."]}, "run_times": {"this_property": ["r²SCAN single point, 5 runs (14 atoms, 4×4×4 k-mesh, spin-polarised): 14 to 33 s each on 4 vCPUs (AMD EPYC), summing to 1.7 min.", "r²SCAN single point, 12 runs (28 atoms, spin-polarised): from 10 s (36 k-points) to 34 s (32 k-points) on 16 vCPUs (AMD EPYC), summing to 4.2 min.", "UppASD, classical Heisenberg Monte Carlo temperature scan with the model's ground state and spin waves (6 spins and 100 couplings per cell, supercells of some thousands of spins): 26 s on 16 vCPUs (AMD EPYC).", "Together these used 80 vCPU-minutes."]}}